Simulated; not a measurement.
{"formula": "AgAuSn2", "space_group": "P2_1/m", "property": "plasma frequency and Fermi velocity", "method": {"name": "r²SCAN", "program": "The DFT code and BoltzTraP2 26.3.1", "known_error": "In our tests on 28 metals, its plasma frequencies missed the measured ones by 13% in the median and were mostly too high, most of all in the magnets Fe and FeSn, at 1.7 and 2.6 times the measured."}, "notes": ["BoltzTraP2 interpolated the bands from 2369 irreducible k-points. The sums over the Fermi surface are at 300 K, without spin–orbit coupling. The plasma frequency is Drude's, unscreened. All electrons are taken to have one mean free path λ, which isn't calculated. Correlations that make electrons heavier are left out.", "The remaining notes are on the crystal's structure and ground state.", "r²SCAN puts grey tin, the reference for Sn, about 0.1 eV per atom too far below white tin, the metal (against the real difference in Mehl et al., arXiv:2010.07168). So a metal's formation energy can be about 0.1 eV too high for each Sn atom, as our fit to measured intermetallics also finds, with a wide scatter. That changes its energy above the hull only where elemental Sn is a competing phase."], "values": {"plasma_frequency_eV": 5.94, "rms_fermi_velocity_1e5_m_per_s": 8.84, "resistivity_times_mean_free_path_1e-16_ohm_m2": 13.1, "lowest_plasma_frequency_eV": 5.55, "highest_plasma_frequency_eV": 6.19, "resistivity_times_mean_free_path_along_best_axis_1e-16_ohm_m2": 12.2, "resistivity_times_mean_free_path_along_worst_axis_1e-16_ohm_m2": 14.5}, "structure": {"cell": {"a": 5.528, "b": 4.325, "c": 8.098, "beta": 113.01}, "sites": [["Ag", "2e", 0.2187, 0.25, 0.3033], ["Au", "2e", 0.1525, 0.25, 0.8057], ["Sn", "2e", 0.709, 0.25, 0.9358], ["Sn", "2e", 0.7652, 0.25, 0.4181]], "relaxed_in": "r²SCAN", "starting_structure": "a calculated one from the Alexandria database"}, "ground_state": {"method": "r²SCAN", "program": "dft", "energy_above_hull_meV_per_atom": 90, "magnetic_order": "none"}, "notes_on_the_results": {"notes": ["The plasma frequency is 6.19 eV at 11° from the normal to the ab plane, 6.06 along b and 5.55 at 11° from a, with a root mean square of 5.94. On their own k-mesh, these sums have 0.39 states per eV and atom at the Fermi level.", "The resistivity times λ is 12.2 × 10⁻¹⁶ Ω m² at 11° from c, 12.9 along b and 14.5 at 11° from the normal to the bc plane, with a harmonic mean of 13.1."]}, "run_times": {"this_property": ["r²SCAN single point with band energies, 8 runs (8 atoms, 240 k-points): from 10 s (bands at 126 k-points) to 27 s (bands at 1,184 k-points) on 16 vCPUs (AMD EPYC), summing to 2.2 min.", "BoltzTraP2, band interpolation and Boltzmann transport, 4 runs (8 atoms, 7 bands): from 10 s (126 irreducible k-points) to 34 s (2,369 irreducible k-points) on 4 vCPUs (AMD EPYC), summing to 70 s.", "Together these used 40 vCPU-minutes."]}}